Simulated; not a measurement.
{"formula": "HfZrIr2", "space_group": "Cmcm", "property": "relaxed structure and formation energy", "method": {"name": "r²SCAN", "program": "dft", "known_error": "On alloys and other crystals with few anions or none in our tests, it missed measured formation enthalpies by 0.05 eV per atom and volumes by 1.5% on average. Its competing phases and elements may have used any of our builds. Put on one zero, their energies agreed within 0.13 meV per atom in nine of ten, but about one magnetic run in fifty ended in another state."}, "notes": ["A learned potential took the relaxation's first steps, and DFT finished it. No distortion of lower symmetry was looked for, except any that an order of spins or orbitals brings, so the crystal may be unstable against one.", "The values with spin–orbit coupling rest on a further run, with no atom moved. All the others leave it out.", "The hull is built from a list of measured and predicted phases of these elements, in the same method. Most of those were relaxed by a learned potential and then loosely by DFT, which in a few left the potential's cell as it was.", "In our tests the cohesive energies of 22 transition metals missed by 0.4 eV per atom on average, and a compound carries its elements' errors in proportion.", "The states at the Fermi level are averaged over about 0.1 eV.", "A label such as Ir1 counts that element's sites, in the structure's order.", "The formation energy is relative to hcp Hf, ω-Zr (lower in r²SCAN than its usual form) and fcc Ir."], "values": {"formation_energy_eV_per_atom": -1.037, "energy_above_hull_meV_per_atom": 0, "cohesive_energy_eV_per_atom": 7.61, "band_gap_eV": 0.0, "states_at_fermi_level_per_eV_per_atom": 0.32, "unenhanced_sommerfeld_coefficient_mJ_per_K2_per_mol_of_atoms": 0.76, "density_g_per_cm3": 15.05, "volume_Å3_per_atom": 18.05, "magnetic_order": "none", "formation_energy_with_spin_orbit_eV_per_atom": -1.029, "band_gap_with_spin_orbit_eV": 0.0, "states_at_fermi_level_with_spin_orbit_per_eV_per_atom": 0.33, "dimensions_of_bonding": 3, "is_polar": false, "nearest_neighbours_Å": {"Hf–Ir": 2.69, "Zr–Ir": 2.72}, "neighbours": {"Hf": "8 Ir (2 at 2.69, 4 at 2.76 and 2 at 2.84 Å), 4 Hf (2 at 3.21 and 2 at 3.37 Å) and 2 Zr at 3.42 Å", "Zr": "7 Ir (1 at 2.72, 4 at 2.81 and 2 at 3.19 Å), 6 Zr (2 at 3.37 and 4 at 3.52 Å) and 2 Hf at 3.42 Å", "Ir1": "6 Hf (4 at 2.76 and 2 at 2.84 Å), 4 Ir (2 at 3.08 and 2 at 3.10 Å) and 2 Zr at 3.19 Å", "Ir2": "2 Hf at 2.69 Å, 5 Zr (1 at 2.72 and 4 at 2.81 Å) and 2 Ir at 3.08 Å"}, "lowest_mixture_of_other_formulas": [{"formula": "HfZr2Ir3", "space_group": "Immm", "share_of_atoms": 0.75, "formation_energy_eV_per_atom": -1.014, "structure_is_from": "Alexandria"}, {"formula": "HfIr", "space_group": "Cmcm", "share_of_atoms": 0.25, "formation_energy_eV_per_atom": -1.053, "structure_is_by_analogy": true}], "energy_above_that_mixture_meV_per_atom": -12}, "structure": {"cell": {"a": 3.372, "b": 19.618, "c": 4.365}, "sites": [["Hf", "4c", 0, 0.0601, 0.25], ["Zr", "4c", 0, 0.8059, 0.25], ["Ir", "4c", 0, 0.4438, 0.25], ["Ir", "4c", 0, 0.6672, 0.25]], "relaxed_in": "r²SCAN", "before_relaxation": {"source": "a calculated one from the Open Quantum Materials Database", "space_group": "Cmcm", "cell": {"a": 3.369, "b": 19.746, "c": 4.403}, "sites": [["Hf", "4c", 0, 0.0602, 0.25], ["Zr", "4c", 0, 0.8055, 0.25], ["Ir", "4c", 0, 0.4438, 0.25], ["Ir", "4c", 0, 0.6672, 0.25]]}}, "notes_on_the_results": {"notes": ["Learned potentials relaxed some other structures of this formula and put them higher, and DFT didn't calculate them. The nearest is in space group Fm-3m, and is estimated to lie about 145 meV per atom higher.", "The relaxed crystal is itself among the listed phases, one from OQMD.", "No lower state came from starting with parallel spins."]}, "run_times": {"relaxation_and_ground_state": ["The learned potential PET-MAD, first guess at the structure, which DFT may not use (8 atoms): 16 s on 4 vCPUs (AMD EPYC).", "r²SCAN single point, 3 runs (8 atoms): from 8 s (336 k-points, light settings) to 23 s (336 k-points, spin-polarised, light settings) on 4 vCPUs, summing to 44 s.", "r²SCAN single point, 2 runs (8 atoms): 3 s (640 k-points) and 3 s (336 k-points, spin-polarised, light settings) on one H100 GPU.", "r²SCAN relaxation, 2 runs (8 atoms): 35 s (336 k-points, 7 steps) and 62 s (640 k-points, 6 steps) on 4 vCPUs (Intel Xeon).", "r²SCAN single point with band energies (8 atoms, 384 k-points, bands at 281 k-points): 29 s on 4 vCPUs (AMD EPYC).", "r²SCAN single point with density of states (8 atoms, 189 k-points, 1,512-point k-mesh for the density of states): 14 s on 4 vCPUs (Intel Xeon 6975P-C).", "r²SCAN+SOC single point with density of states (8 atoms, 189 k-points, 1,512-point k-mesh for the density of states): 96 s on 4 vCPUs (Intel Xeon 6975P-C).", "Together these used 20 vCPU-minutes and 5 s of an H100."]}}